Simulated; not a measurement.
{"formula": "Ca3Ir2Zn", "space_group": "R-3c", "property": "plasma frequency and Fermi velocity", "method": {"name": "r²SCAN", "program": "The DFT code and BoltzTraP2 26.3.1", "known_error": "In our tests on 28 metals, its plasma frequencies missed the measured ones by 13% in the median and were mostly too high, most of all in the magnets Fe and FeSn, at 1.7 and 2.6 times the measured."}, "notes": ["The sums over the Fermi surface are at 300 K, without spin–orbit coupling. The plasma frequency is Drude's, unscreened. All electrons are taken to have one mean free path λ, which isn't calculated. Correlations that make electrons heavier are left out."], "caution": "Some of these results are doubtful; see the notes after them.", "values": {"plasma_frequency_eV": 3.71, "rms_fermi_velocity_1e5_m_per_s": 5.55, "resistivity_times_mean_free_path_1e-16_ohm_m2": 21.8, "lowest_plasma_frequency_eV": 2.23, "highest_plasma_frequency_eV": 5.6, "resistivity_times_mean_free_path_along_best_axis_1e-16_ohm_m2": 10.2, "resistivity_times_mean_free_path_along_worst_axis_1e-16_ohm_m2": 51.3}, "structure": {"cell": {"a": 8.249, "c": 14.753}, "sites": [["Ca", "18e", 0.3223, 0, 0.25], ["Ir", "12c", 0, 0, 0.1644], ["Zn", "6b", 0, 0, 0]], "relaxed_in": "r²SCAN", "starting_structure": "a calculated one from the Alexandria database"}, "ground_state": {"method": "r²SCAN", "program": "dft", "energy_above_hull_meV_per_atom": 91, "magnetic_order": "none"}, "notes_on_the_results": {"notes": ["The plasma frequency is 2.23 eV in the ab plane and 5.60 along c, with a root mean square of 3.71. On their own k-mesh, these sums have 0.41 states per eV and atom at the Fermi level.", "The resistivity times λ is 51.3 × 10⁻¹⁶ Ω m² in the ab plane and 10.2 along c, with a harmonic mean of 21.8.", "These figures aren't quite converged: between the two densest k-meshes that were used, the lowest, the middle and the highest plasma frequency differ by 0.01, 0.01 and 0.26 eV, and their root mean square by 3%.", "A check of the slopes at some points suggests that the interpolation makes the plasma frequency about 4% too low."]}, "run_times": {"this_property": ["r²SCAN single point with band energies, 24 runs (12 atoms, 175 k-points): from 9 s (bands at 85 k-points) to 2.7 min (bands at 1,364 k-points) on 16 vCPUs, summing to 27 min.", "BoltzTraP2, band interpolation and Boltzmann transport, 5 runs (12 atoms, 5 bands): from 3 s (44 irreducible k-points) to 18 s (1,572 irreducible k-points) on 4 vCPUs (AMD EPYC), summing to 34 s.", "BoltzTraP2, band interpolation and Boltzmann transport, 2 runs (12 atoms, 5 bands): 65 s (4,131 irreducible k-points) and 10 min (12,275 irreducible k-points) on 32 vCPUs.", "Together these used 13 vCPU-hours."]}}